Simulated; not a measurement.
{"formula": "Sn3O4", "space_group": "P2_1/c", "property": "Seebeck coefficient against doping and temperature", "of": {"carriers": "holes"}, "method": {"name": "Boltzmann equation at a constant relaxation time, on r²SCAN's bands with spin–orbit coupling and without rVV10", "program": "The DFT code and BoltzTraP2 26.3.1", "known_error": "In our only tests with gaps over 1 eV in r²SCAN, on three oxides and TiCoSb, whose gaps reach 2.2 eV, it fell short of all 14 measured coefficients, typically by a third."}, "notes": ["BoltzTraP2 interpolated the bands from 509 k-points that symmetry leaves distinct, and misses further points near the edges by about 1 meV.", "Each mass is that of one parabolic band with as many holes and the same conductivity or Seebeck coefficient.", "The values without an axis are for grains of all orientations side by side. In so low a symmetry the axes are the conductivity's principal ones, which are found anew at each doping and temperature.", "While one sign of carrier conducts, the coefficient depends on how the relaxation time changes with energy, and not on its length. The second set of values has scattering in proportion to the density of states, which in doped crystals missed measurements by more, nearly always falling short, and sometimes had the wrong sign.", "Doping only moves the Fermi level in the static crystal's bands, which is crude at 10²¹ per cm³. Phonon drag and polarons are left out, and whether the crystal can be so doped or so heated isn't calculated.", "The remaining notes are on the crystal's structure and ground state.", "The gap in r²SCAN+rVV10 is typically 20 to 30% too narrow, by our tests."], "caution": "Some of these results are doubtful; see the notes after them.", "values": {"net_doping_per_cm3": [1e+18, 1e+19, 1e+20, 1e+21], "seebeck_coefficient_microvolt_per_K": {"300 K": [671, 473, 277, 97], "600 K": [740, 542, 343, 148], "900 K": [773, 575, 376, 178]}, "seebeck_coefficient_with_scattering_by_density_of_states_microvolt_per_K": {"300 K": [628, 430, 238, 83], "600 K": [715, 517, 320, 137], "900 K": [757, 559, 361, 168]}, "seebeck_coefficient_by_axis_microvolt_per_K": {"best conducting": {"300 K": [679, 480, 283, 97], "600 K": [744, 546, 347, 152], "900 K": [779, 580, 382, 185]}, "second": {"300 K": [665, 467, 272, 106], "600 K": [742, 544, 346, 150], "900 K": [772, 573, 375, 174]}, "third": {"300 K": [666, 468, 272, 87], "600 K": [730, 531, 333, 138], "900 K": [764, 566, 368, 171]}}, "conductivity_over_relaxation_time_1e18_per_ohm_m_s": {"300 K": [0.017, 0.17, 1.8, 19], "600 K": [0.018, 0.18, 1.8, 18], "900 K": [0.018, 0.18, 1.8, 17]}, "conductivity_over_relaxation_time_by_axis_1e18_per_ohm_m_s": {"best conducting": {"300 K": [0.022, 0.23, 2.3, 26], "600 K": [0.024, 0.24, 2.5, 25], "900 K": [0.024, 0.24, 2.4, 24]}, "second": {"300 K": [0.017, 0.17, 1.7, 18], "600 K": [0.017, 0.17, 1.8, 18], "900 K": [0.017, 0.17, 1.7, 17]}, "third": {"300 K": [0.013, 0.13, 1.3, 13], "600 K": [0.013, 0.13, 1.3, 12], "900 K": [0.012, 0.12, 1.2, 11]}}, "fermi_level_below_the_valence_band_top_eV": {"300 K": [-0.13, -0.07, -0.01, 0.09], "600 K": [-0.32, -0.2, -0.08, 0.08], "900 K": [-0.52, -0.35, -0.16, 0.05]}, "conductivity_mass_in_electron_masses": {"300 K": [1.6, 1.6, 1.6, 1.5], "600 K": [1.5, 1.5, 1.5, 1.5], "900 K": [1.6, 1.6, 1.6, 1.6]}, "seebeck_mass_in_electron_masses": {"300 K": [4.0, 4.0, 3.9, 3.5], "600 K": [3.4, 3.4, 3.3, 3.0], "900 K": [2.9, 2.9, 2.9, 2.6]}, "highest_power_factor_over_relaxation_time_1e10_W_per_m_K2_s": {"300 K": 20, "600 K": 41, "900 K": 55}, "doping_at_that_power_factor_per_cm3": {"300 K": 5e+20, "600 K": 8e+20, "900 K": 1e+21}, "seebeck_coefficient_at_that_power_factor_microvolt_per_K": {"300 K": 144, "600 K": 167, "900 K": 178}, "gap_of_these_bands_eV": 2.11}, "structure": {"cell": {"a": 8.142, "b": 4.843, "c": 5.751, "beta": 94.85}, "sites": [["Sn", "2a", 0, 0, 0], ["Sn", "4e", 0.3263, 0.0018, 0.7091], ["O", "4e", 0.0966, 0.1976, 0.7246], ["O", "4e", 0.2313, 0.6803, 0.5027]], "relaxed_in": "r²SCAN+rVV10", "starting_structure": "a calculated one from the Materials Cloud three-dimensional crystals database, as copied in the data set Massive Atomic Diversity"}, "ground_state": {"method": "r²SCAN+rVV10", "program": "dft", "energy_above_hull_meV_per_atom": 25, "magnetic_order": "none"}, "notes_on_the_results": {"notes": ["The bands have a gap of 2.11 eV, against a gap of 2.12 eV without spin–orbit coupling.", "Within 0.3 eV of their top, the valence bands have maxima at a point near k = (0.04, 0, −0.32) (2 valleys). Here k is in the reciprocal axes of the conventional cell. Valleys with a barrier of under 15 meV between them count as one.", "The highest power factor is sought among the dopings of 10¹⁷ to 10²¹ per cm³ that give the coefficient the carriers' own sign, and leave the Fermi level within 0.5 eV of the gap. At 900 K it is still rising at one of those limits."]}, "run_times": {"this_property": ["r²SCAN single point, 2 runs (14 atoms): 11 s (48 k-points) and 17 s (160 k-points) on 4 vCPUs.", "r²SCAN single point with band energies (14 atoms, 48 k-points, bands at 97 k-points): 17 s on 16 vCPUs (Intel Xeon).", "r²SCAN single point with band energies, 2 runs (14 atoms, 48 k-points): 12 s (bands at 10 k-points) and 21 s (bands at 24 k-points) on 4 vCPUs.", "r²SCAN+SOC single point with band energies, 3 runs (14 atoms, 48 k-points): from 42 s (bands at 53 k-points) to 7.4 min (bands at 259 k-points) on 16 vCPUs, summing to 11 min.", "BoltzTraP2, band interpolation and Boltzmann transport (14 atoms, 6 bands, 509 irreducible k-points): 7 s on 4 vCPUs (AMD EPYC).", "BoltzTraP2, band interpolation and search for valleys (14 atoms, 6 bands, 509 irreducible k-points): 3 s on 4 vCPUs (AMD EPYC).", "Together these used 3.1 vCPU-hours."]}}